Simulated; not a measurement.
{"formula": "Tb2Co3Ge5", "space_group": "Ibam", "property": "magnetic ground state among collinear orders", "method": {"name": "r²SCAN", "program": "our DFT code", "known_error": "On metals of V to Ni other than oxides and halides in our tests, it told rightly whether a magnet has a net moment or is an antiferromagnet in 82 of 96, made strong magnets' net moments 14% too large on average, and gave moments to 13 of 22 that have no magnetic order. Its competing phases and elements may have used any of our builds. Put on one zero, their energies agreed within 0.13 meV per atom in nine of ten, but about one magnetic run in fifty ended in another state."}, "notes": ["The moments are spins alone, and a site's is that within a sphere whose radius is about 0.4 of its atom's shortest bond.", "A label such as Co1 counts that element's sites, in the structure's order.", "Moments that are too large can reverse the polarisation's sign, as they do in iron.", "Tb is calculated as trivalent, with its 4f electrons held in the core, so their moment and levels are left out. Its PAW file is pslibrary's, regenerated with an added f projector that was set by agreement with VASP.", "In our tests r²SCAN made most magnetic metals' net moments too large, a few by over half. A weak moment can be several times too large, and even a large one may not be real."], "caution": "Some of these results are doubtful; see the notes after them.", "values": {"magnetic_order_without_4f_moments": "ferromagnetic", "kind_of_order_is_decided_in_this_method": true, "net_moment_without_4f_moments_μB_per_formula_unit": 0.91, "magnetisation_without_4f_moments_T": 0.066, "site_moments_without_4f_moments_μB": {"Co1": 0.94, "Co2": 0.06}, "spin_polarisation_at_fermi_level_percent_without_4f_moments": -10, "list_of_orders": [{"order": "parallel spins", "energy_meV_per_magnetic_atom": 0}, {"order": "spins opposed in none of the Co1–Co1 pairs at 2.89 Å and half at 7.54 Å", "energy_meV_per_magnetic_atom": 6.5}, {"order": "spins opposed in none of the Co1–Co1 pairs at 2.89 Å and 3/4 at 7.54 Å", "energy_meV_per_magnetic_atom": 12.4}, {"order": "spins opposed in none of the Co1–Co1 pairs at 2.89 Å and all at 7.54 Å", "energy_meV_per_magnetic_atom": 19.7}, {"order": "spins opposed in all of the Co1–Co1 pairs at 2.89 Å and none at 7.54 Å", "energy_meV_per_magnetic_atom": 74}]}, "structure": {"cell": {"a": 9.606, "b": 11.617, "c": 5.775}, "sites": [["Tb", "8j", 0.2346, 0.3641, 0], ["Co", "4a", 0, 0, 0.25], ["Co", "8j", 0.1058, 0.6391, 0], ["Ge", "4b", 0.5, 0, 0.25], ["Ge", "8g", 0, 0.2284, 0.25], ["Ge", "8j", 0.1629, 0.095, 0]], "relaxed_in": "r²SCAN", "starting_structure": "a calculated one from the Materials Project"}, "ground_state": {"method": "r²SCAN", "program": "our DFT code", "energy_above_hull_meV_per_atom": 0}, "notes_on_the_results": {"notes": ["By their coarse meshes of k-points, the list's energies can be several meV off.", "The polarisation is averaged over about 0.1 eV, and is negative since it favours the minority spin.", "The crystal's relaxation began in space group C2/c with 20 atoms in the primitive cell, and ended within 0.03 Å of the higher symmetry of space group Ibam.", "This is the lowest state found from nine collinear starts. The list's distances and energies, per magnetic atom, are from rougher runs with fewer k-points, on the structure relaxed from parallel spins. With the two compared states relaxed and with the full k-points, the best other state lies 5.6 meV per magnetic atom higher. The list leaves out further states, from +45 up. The atoms that count as magnetic here are 1/3 of the Co."]}}